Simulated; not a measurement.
{"formula": "La5Fe2Te2", "space_group": "Cmce", "property": "relaxed structure and formation energy", "method": {"name": "r²SCAN+rVV10", "program": "dft", "known_error": "On compounds with a large volume per atom in our tests, it missed measured formation enthalpies by 0.06 eV per atom and volumes by 1.7% on average. Its competing phases and elements may have used any of our builds. Put on one zero, their energies agreed within 0.13 meV per atom in nine of ten, but about one magnetic run in fifty ended in another state."}, "notes": ["A learned potential took the relaxation's first steps, and DFT finished it. No distortion of lower symmetry was looked for, except any that an order of spins or orbitals brings, so the crystal may be unstable against one.", "The values with spin–orbit coupling rest on a further run, with no atom moved and the spins started along c. All the others leave it out.", "The hull is built from a list of measured and predicted phases of these elements, in the same method. Most of those were relaxed by a learned potential and then loosely by DFT, which in a few left the potential's cell as it was.", "In our tests the cohesive energies of 22 transition metals missed by 0.4 eV per atom on average, and a compound carries its elements' errors in proportion.", "The states at the Fermi level are averaged over about 0.1 eV.", "A label such as La1 counts that element's sites, in the structure's order.", "r²SCAN+rVV10 can give a metal moments that are too large, or that the real one lacks, and can choose the wrong order.", "r²SCAN puts the magnetic metals Cr, Fe and Co too low in energy beside many of their compounds, so this crystal's energy above the hull may be too high."], "caution": "Some of these results are doubtful; see the notes after them.", "structure": {"cell": {"a": 16.272, "b": 8.175, "c": 8.155}, "sites": [["La", "4a", 0, 0, 0], ["La", "16g", 0.1228, 0.1724, 0.3287], ["Fe", "8f", 0, 0.1078, 0.6062], ["Te", "8d", 0.2088, 0, 0]], "relaxed_in": "r²SCAN+rVV10", "before_relaxation": {"source": "a guess, made by putting other elements into a known structure and scaling its cell", "space_group": "Cmce", "cell": {"a": 16.363, "b": 8, "c": 7.934}, "sites": [["La", "4a", 0, 0, 0], ["La", "16g", 0.12, 0.1756, 0.3266], ["Fe", "8f", 0, 0.1154, 0.6125], ["Te", "8d", 0.2121, 0, 0]]}}, "values": {"formation_energy_eV_per_atom": -0.67, "energy_above_hull_meV_per_atom": 154, "cohesive_energy_eV_per_atom": 4.67, "band_gap_eV": 0.0, "states_at_fermi_level_per_eV_per_atom": 0.57, "unenhanced_sommerfeld_coefficient_mJ_per_K2_per_mol_of_atoms": 1.33, "density_g_per_cm3": 6.5, "volume_Å3_per_atom": 30.13, "magnetic_order": "antiferromagnetic", "kind_of_order_is_decided_in_this_method": true, "net_moment_μB_per_formula_unit": 0.0, "formation_energy_with_spin_orbit_eV_per_atom": -0.668, "band_gap_with_spin_orbit_eV": 0.0, "states_at_fermi_level_with_spin_orbit_per_eV_per_atom": 0.57, "dimensions_of_bonding": 3, "is_polar": false, "nearest_neighbours_Å": {"Fe–Fe": 2.47, "La–Fe": 3.06, "La–Te": 3.33}, "neighbours": {"La1": "4 Fe (2 at 3.32 and 2 at 3.33 Å), 2 Te at 3.40 Å and 8 La (4 at 3.62 and 4 at 3.63 Å)", "La2": "3 Fe (1 at 3.06, 1 at 3.09 and 1 at 3.24 Å), 3 Te (1 at 3.33, 1 at 3.34 and 1 at 3.38 Å) and 4 La at 3.62 to 3.99 Å", "Fe": "1 Fe at 2.47 Å and 8 La at 3.06 to 3.33 Å", "Te": "7 La at 3.33 to 3.40 Å"}, "lowest_mixture_of_other_formulas": [{"formula": "La2Te", "space_group": "I4/mmm", "share_of_atoms": 0.667, "formation_energy_eV_per_atom": -1.236, "structure_is_from": "Alexandria"}, {"formula": "Fe", "share_of_atoms": 0.222}, {"formula": "La", "share_of_atoms": 0.111}], "energy_above_that_mixture_meV_per_atom": 154}, "notes_on_the_results": {"notes": ["Through its 2 Te, La1 shares corners with 12 La (La–Te–La 65 to 144°). Through its 3 Te, La2 shares edges with 2 La, and corners with 14 La (La–Te–La 65 to 148°). That count leaves out Fe.", "The formation energy is relative to double hcp La, ferromagnetic bcc Fe and trigonal Te.", "Another structure of this formula, one built by analogy with a form of Y₅Fe₂Te₂, in space group Cmcm, lies 49 meV per atom below the crystal. That structure has a formation energy of −0.719 eV per atom and 29.4 Å³ per atom, and is listed with 18 atoms in its primitive cell. On its own mesh of k-points, that structure's gap is zero in r²SCAN+rVV10 (a full calculation may find another magnetic order, and a gap that differs by about 1 eV).", "In its magnetic order, a distortion strains the crystal by up to 0.2% and shifts atoms by up to 0.02 Å, which is averaged out in the structure that is given."]}, "run_times": {"relaxation_and_ground_state": ["The learned potential PET-OMat, first guess at the structure, which DFT may not use (18 atoms): 13 s on 4 vCPUs (AMD EPYC).", "r²SCAN+rVV10 single point (18 atoms, 16 k-points, spin-polarised): 4.4 min on 4 vCPUs (Intel Xeon).", "r²SCAN+rVV10 single point (18 atoms, 90 k-points, spin-polarised, light settings): 53 s on 16 vCPUs (AMD EPYC).", "r²SCAN+rVV10 relaxation, 2 runs (spin-polarised): 1.8 min (18 atoms, 90 k-points, 10 steps) and 2.0 min (36 atoms, 36 k-points, 6 steps) on 16 vCPUs (AMD EPYC).", "r²SCAN+rVV10 single point, 17 runs: from 7 s (18 atoms, 90 k-points, light settings) to 1.8 min (36 atoms, 96 k-points, spin-polarised) on 16 vCPUs, summing to 14 min.", "r²SCAN+rVV10 single point with band energies (36 atoms, 96 k-points, bands at 144 k-points, spin-polarised): 5.2 min on 16 vCPUs (AMD EPYC).", "r²SCAN+rVV10 single point with density of states (36 atoms, 18 k-points, 144-point k-mesh for the density of states, spin-polarised): 3.5 min on 16 vCPUs (Intel Xeon).", "r²SCAN+rVV10+SOC single point with density of states (36 atoms, 18 k-points, 144-point k-mesh for the density of states): 25 min on 16 vCPUs (Intel Xeon).", "Together these used 14 vCPU-hours."]}}